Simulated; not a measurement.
{"formula": "Zn5SeS4", "space_group": "P3m1", "property": "Seebeck coefficient against doping and temperature", "of": {"carriers": "holes"}, "method": {"name": "Boltzmann equation at a constant relaxation time, on r²SCAN's bands with spin–orbit coupling", "program": "The DFT code and BoltzTraP2 26.3.1", "known_error": "In our only tests with gaps over 1 eV in r²SCAN, on three oxides and TiCoSb, whose gaps reach 2.2 eV, it fell short of all 14 measured coefficients, typically by a third. Our checks add no k-points between the lines that a note describes, so a value can occasionally be off by several times what they show, above all where many bands cross near an edge, as in a supercell."}, "notes": ["Each mass is that of one parabolic band with as many holes and the same conductivity or Seebeck coefficient.", "While one sign of carrier conducts, the coefficient depends on how the relaxation time changes with energy, and not on its length. The second set of values has scattering in proportion to the density of states, which in doped crystals missed measurements by more, nearly always falling short, and sometimes had the wrong sign.", "Doping only moves the Fermi level in the static crystal's bands, which is crude at 10²¹ per cm³. Phonon drag and polarons are left out, and whether the crystal can be so doped or so heated isn't calculated.", "The remaining notes are on the crystal's structure and ground state.", "The gap in r²SCAN is typically 20 to 30% too narrow, by our tests."], "caution": "Some of these results are doubtful; see the notes after them.", "structure": {"cell": {"a": 3.845, "c": 31.56}, "sites": [["Zn", "1a", 0, 0, 0], ["Zn", "1a", 0, 0, 0.1965], ["Zn", "1a", 0, 0, 0.3933], ["Zn", "1a", 0, 0, 0.59], ["Zn", "1a", 0, 0, 0.7951], ["Zn", "1b", "1/3", "2/3", 0.0982], ["Zn", "1b", "1/3", "2/3", 0.2949], ["Zn", "1b", "1/3", "2/3", 0.4916], ["Zn", "1b", "1/3", "2/3", 0.688], ["Zn", "1b", "1/3", "2/3", 0.8929], ["Se", "1a", 0, 0, 0.7173], ["Se", "1a", 0, 0, 0.9222], ["S", "1a", 0, 0, 0.1224], ["S", "1a", 0, 0, 0.3191], ["S", "1a", 0, 0, 0.5158], ["S", "1b", "1/3", "2/3", 0.024], ["S", "1b", "1/3", "2/3", 0.2208], ["S", "1b", "1/3", "2/3", 0.4175], ["S", "1b", "1/3", "2/3", 0.6142], ["S", "1b", "1/3", "2/3", 0.8191]], "relaxed_in": "r²SCAN", "starting_structure": "a calculated one from the Alexandria database"}, "values": {"net_doping_per_cm3": [1e+18, 1e+19, 1e+20, 1e+21], "seebeck_coefficient_microvolt_per_K": {"300 K": [384, 192, 79, 26], "600 K": [497, 304, 151, 49], "900 K": [576, 381, 206, 73]}, "seebeck_coefficient_with_scattering_by_density_of_states_microvolt_per_K": {"300 K": [351, 153, 19, 19], "600 K": [427, 231, 73, 30], "900 K": [490, 295, 125, 38]}, "seebeck_coefficient_by_axis_microvolt_per_K": {"a": {"300 K": [384, 192, 79, 26], "600 K": [497, 304, 151, 49], "900 K": [576, 381, 206, 72]}, "c": {"300 K": [null, null, null, null], "600 K": [null, null, null, null], "900 K": [null, null, null, null]}}, "conductivity_over_relaxation_time_1e18_per_ohm_m_s": {"300 K": [0.044, 0.41, 2.7, 23], "600 K": [0.033, 0.32, 2.6, 23], "900 K": [0.028, 0.28, 2.5, 22]}, "conductivity_over_relaxation_time_by_axis_1e18_per_ohm_m_s": {"a": {"300 K": [0.066, 0.62, 4.1, 35], "600 K": [0.049, 0.48, 3.9, 34], "900 K": [0.042, 0.41, 3.8, 33]}, "c": {"300 K": [null, null, null, null], "600 K": [null, null, null, null], "900 K": [null, null, null, null]}}, "fermi_level_below_the_valence_band_top_eV": {"300 K": [-0.06, 0.0, 0.12, 0.45], "600 K": [-0.18, -0.06, 0.1, 0.44], "900 K": [-0.33, -0.15, 0.06, 0.43]}, "conductivity_mass_in_electron_masses": {"300 K": [0.64, 0.69, 1.0, 1.2], "600 K": [0.86, 0.89, 1.1, 1.2], "900 K": [1.0, 1.0, 1.1, 1.3]}, "seebeck_mass_in_electron_masses": {"300 K": [0.43, 0.41, 0.59, 0.86], "600 K": [0.51, 0.52, 0.66, 0.83], "900 K": [0.63, 0.64, 0.73, 0.84]}, "highest_power_factor_over_relaxation_time_1e10_W_per_m_K2_s": {"300 K": 2.3, "600 K": 7.8, "900 K": 14}, "doping_at_that_power_factor_per_cm3": {"300 K": 4e+20, "600 K": 4e+20, "900 K": 4e+20}, "seebeck_coefficient_at_that_power_factor_microvolt_per_K": {"300 K": 52, "600 K": 88, "900 K": 118}, "with_a_coefficient_of_at_least_100_microvolt_per_K": {"highest_power_factor_over_relaxation_time_1e10_W_per_m_K2_s": {"300 K": 1.5, "600 K": 7.6}, "doping_at_that_power_factor_per_cm3": {"300 K": 1e+19, "600 K": 3e+20}, "seebeck_coefficient_at_that_power_factor_microvolt_per_K": {"300 K": 166, "600 K": 101}}, "gap_of_these_bands_eV": 2.06}, "ground_state": {"method": "r²SCAN", "program": "dft", "energy_above_hull_meV_per_atom": 11, "magnetic_order": "none"}, "notes_on_the_results": {"notes": ["The bands have a gap of 2.06 eV, against a gap of 2.17 eV without spin–orbit coupling.", "The sums count the calculated bands' states within 1.2 eV of the band edges, with BoltzTraP2's limit on the Fermi function's argument (fd._FD_XMAX) set to 60. For the second set, our script finds the mean squared velocity at each energy in bins of 0.005 meV, on up to eight randomly shifted k-meshes.", "BoltzTraP2 interpolated the bands from 225 k-points that symmetry leaves distinct, and misses further points near the edges by about 1 meV. The crystal's lattice planes lie up to 31.6 Å apart, so each k-point near a band edge was put on a line of 16 across the zone, at right angles to those planes. As a check, the sums were repeated with lines of half as many, and with a Fourier series that is smoother from one line to the next, each time with other random shifts. That changes the given tables of Seebeck coefficients and conductivities by 5% or less, with a coefficient's size taken as at least 86 μV/K and at most 500. Any that it changes by over 5%, or doesn't give, is null, as is an axis's coefficient wherever its conductivity is. So is any mass or power factor that rests on one, or itself changes by over 10%, or whose best doping isn't settled.", "The values without an axis are for grains of all orientations side by side. It can conduct under 5% as well along c as it does at best, so the coefficient there is of little use.", "The highest power factor is sought among the dopings of 10¹⁷ to 10²¹ per cm³ that give the coefficient the carriers' own sign, and leave the Fermi level within 0.5 eV of the gap. At 300 and 600 K its coefficient is under 100 μV/K in size, so the carriers' own conduction of heat would leave a poor thermoelectric.", "The remaining notes are on the crystal's structure and ground state.", "Another structure of this formula, one from the Materials Project in space group I-4m2, lies 5 meV per atom below the crystal."]}, "run_times": {"this_property": ["r²SCAN+SOC single point with band energies, 4 runs (20 atoms, 36 k-points): from 16 s (bands at 3 k-points) to 55 s (bands at 38 k-points) on 16 vCPUs (AMD EPYC), summing to 2.2 min.", "r²SCAN+SOC single point with band energies (20 atoms, 36 k-points, bands at 186 k-points): 2.9 min on 16 vCPUs (Intel Xeon).", "BoltzTraP2, band interpolation and Boltzmann transport, 3 runs (20 atoms, 42 bands): from 51 s (121 irreducible k-points) to 3.1 min (225 irreducible k-points) on 4 vCPUs (AMD EPYC), summing to 6.5 min.", "Together these used 1.8 vCPU-hours."]}}